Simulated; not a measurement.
{"formula": "LaPt2Cu3", "space_group": "Cmmm", "property": "surface energy and work function", "of": {"face": "(1 1 0)", "terminations": ["LaPt, with Cu at 1.61 Å beneath it as cut", "Cu, with PtCu at 0.73 Å beneath it as cut"]}, "method": {"name": "r²SCAN on a slab", "program": "dft", "known_error": "In our r²SCAN tests, work functions were 0.2 eV too low on average and up to 0.7 (37 faces of 16 crystals), and five elements' mean surface energies within 21% of measurement; compounds' are untested."}, "notes": ["The surface stress is rough: in our test on one face of a metal, it went from 0.8 to 1.9 N/m with the mesh and the thickness.", "The cut breaks 23.7 La–Cu (3.01 to 3.44 Å), 14.2 Pt–Cu (2.59 to 2.60 Å), 9.5 La–Pt (3.30 Å) and 4.7 Pt–Pt (2.78 Å) bonds per nm², for the two new faces together.", "The slab's two sides differ, so its energy and stress are their means, and any pair of numbers is in the order of the terminations.", "The slab is bare and stoichiometric. A learned potential (PET-OMat) chose its cut and starting positions, from which r²SCAN relaxed it, with its middle held. A reconstruction may have been missed, and no other thickness was tried.", "The values leave out spin–orbit coupling."], "structure": {"cell": {"a": 5.553, "b": 8.772, "c": 4.068}, "sites": [["La", "2a", 0, 0, 0], ["Pt", "4f", 0.25, 0.25, 0.5], ["Cu", "2c", 0.5, 0, 0.5], ["Cu", "4i", 0, 0.3433, 0]], "relaxed_in": "r²SCAN", "starting_structure": "a guess, made by putting other elements into another crystal's structure, and relaxing or resizing it with learned potentials", "slab": {"atoms": 18, "thickness_A": 14.1, "surface_cell": {"a": 4.07, "b": 5.19, "gamma": 90.0}}}, "values": {"mean_surface_energy_J_per_m2": 1.56, "work_function_eV": [3.63, 4.65], "mean_tensile_surface_stress_averaged_over_directions_N_per_m": 1.4, "outer_atoms_move_out_from_slab_middle_A": [{"Pt": -0.04, "La": -0.05}, {"Cu": -0.12}]}, "ground_state": {"method": "r²SCAN", "program": "dft", "energy_above_hull_meV_per_atom": 0, "magnetic_order": "none"}, "run_times": {"this_property": ["The learned potential PET-OMat, first guess at the structure, which DFT may not use (6 atoms): 13 s on 4 vCPUs (AMD EPYC).", "The learned potential PET-OMat, screening and relaxations of candidate slabs, 4 runs (at most 112 atoms): from 42 s (1 face) to 1.9 min (12 faces) on 16 vCPUs, summing to 4.3 min.", "r²SCAN relaxation in a fixed cell, 5 runs (cell with vacuum): from 33 s (24 atoms, 49 k-points, 4 steps) to 4.2 min (48 atoms, 28 k-points, 5 steps) on 16 vCPUs (Intel Xeon), summing to 9.2 min.", "r²SCAN single point, 9 runs: from 24 s (6 atoms, 2,156 k-points) to 4.8 min (48 atoms, 66 k-points, cell with vacuum) on 16 vCPUs (Intel Xeon), summing to 13 min.", "r²SCAN single point (6 atoms, 1,936 k-points): 25 s on 4 vCPUs (Intel Xeon).", "Together these used 7.1 vCPU-hours.", "These runs were for 5 cuts of its faces together."]}}